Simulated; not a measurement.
{"formula": "BaDy2CuO5", "space_group": "Pnma", "property": "electric field gradients and quadrupole couplings", "method": {"name": "r²SCAN+U (U = 3 eV on Cu)", "program": "our DFT code", "known_error": "In our tests on 74 crystals, none a known magnet or with a U, 83 quadrupole couplings lay typically 10% from the measured ones, but small ones can be far off, and in four salts with nearly degenerate d orbitals Fe's Mössbauer splittings were mostly 1.6 to 3 times too large."}, "notes": ["The gradients are for atoms at rest. Vzz is the tensor's principal value of largest size. A coupling is the size of eQVzz/h, for the isotope's tabulated quadrupole moment Q (Stone, IAEA, INDC(NDS)-0833, 2021). A site's number counts its element's sites in the structure's order.", "The gradients are those of the magnetic state, whose order, uneven filling of the orbitals or slight distortion can give a site a gradient or an asymmetry that the structure's symmetry forbids. Where it makes a site's atoms differ, the largest is given. An NQR line leaves out the hyperfine field of that order, which would split it.", "Any hyperfine field from the 4f moments of Dy is left out.", "The remaining notes are on the crystal's structure and ground state.", "Dy is calculated as trivalent, with its 4f electrons held in the core, so their moment and levels are left out. Its PAW file is pslibrary's, regenerated with an added f projector that was set by agreement with VASP.", "In our tests on ten oxides and oxychlorides of divalent Cu, the gap in r²SCAN with a U missed measured ones by 0.4 eV on average, and was from 1.0 too narrow to 0.4 too wide.", "r²SCAN+U can choose the wrong magnetic order, or give one to a crystal that really has none."], "caution": "Some of these results are doubtful; see the notes after them.", "values": {"sites": {"Ba": {"Vzz_1e21_V_per_m2": 11.5, "asymmetry": 0.01, "isotope": "137Ba", "quadrupole_coupling_size_MHz": 65.9, "highest_NQR_line_MHz": 33.0}, "Dy1": {"Vzz_1e21_V_per_m2": null}, "Dy2": {"Vzz_1e21_V_per_m2": null}, "Cu": {"Vzz_1e21_V_per_m2": -13.6, "asymmetry": 0.02, "Vzz_axis": "at 82° to its shortest bond (to O)", "isotope": "63Cu", "quadrupole_coupling_size_MHz": 72.4, "highest_NQR_line_MHz": 36.2}, "O1": {"Vzz_1e21_V_per_m2": 1.93, "asymmetry": 0.31, "isotope": "17O", "quadrupole_coupling_size_MHz": 1.2, "highest_NQR_line_MHz": 0.352}, "O2": {"Vzz_1e21_V_per_m2": 4.77, "asymmetry": 0.36, "isotope": "17O", "quadrupole_coupling_size_MHz": 2.95, "highest_NQR_line_MHz": 0.864}, "O3": {"Vzz_1e21_V_per_m2": 4.79, "asymmetry": 0.32, "isotope": "17O", "quadrupole_coupling_size_MHz": 2.96, "highest_NQR_line_MHz": 0.872}}}, "structure": {"cell": {"a": 12.157, "b": 5.659, "c": 7.138}, "sites": [["Ba", "4c", 0.0952, 0.25, 0.0695], ["Dy", "4c", 0.2118, 0.25, 0.6155], ["Dy", "4c", 0.4259, 0.25, 0.8968], ["Cu", "4c", 0.3399, 0.25, 0.2858], ["O", "4c", 0.4, 0.25, 0.5813], ["O", "8d", 0.0676, 0.5067, 0.6642], ["O", "8d", 0.2276, 0.0044, 0.3557]], "relaxed_in": "r²SCAN+U (U = 3 eV on Cu)", "starting_structure": "a measured one from the Crystallography Open Database"}, "ground_state": {"method": "r²SCAN+U", "program": "our DFT code", "energy_above_hull_meV_per_atom": 0, "magnetic_order_without_4f_moments": "antiferromagnetic"}, "notes_on_the_results": {"notes": ["In 10²¹ V/m², Vzz comes out as −7.02 (asymmetry 0.43) at Dy1 and −9.34 (asymmetry 0.03) at Dy2. That isn't given as a value, since the 4f electrons are frozen as a round shell, which leaves out their own gradient.", "Among the atoms of Cu, Vzz lies along 2 different directions.", "By Löwdin's projections, Cu's d orbitals hold 9.31 electrons, and dxy + dx²−y² − (dxz + dyz)/2 − dz² is −0.56, with z along the axis of Vzz. These counts move charge from anions to cations, so they compare only between sites with like neighbours, and to about 0.03 electron. A positive imbalance makes Vzz more positive, but uneven p orbitals, which aren't counted, often outweigh it.", "The remaining notes are on the crystal's structure and ground state.", "The electrons with a U may settle in several states, and this is the lowest that a search found in this cell."]}, "run_times": {"this_property": ["Our DFT code, r²SCAN+U single point with electric field gradients (72 atoms, 48 k-points, spin-polarised): 2.2 min on 16 vCPUs (AMD EPYC).", "Our DFT code, r²SCAN+U single point (72 atoms, 48 k-points, spin-polarised): 4.3 min on 16 vCPUs (AMD EPYC).", "Together these used 1.7 vCPU-hours."]}}